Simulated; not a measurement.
{"material": "amorphous SiO₂/largely crystalline HfO₂ with an oxide layer of 50% Cs and 50% Sc", "family": "dipole layers between amorphous silica and largely crystalline hafnia", "design": {"dopant": "Cs", "codopant": "Sc", "share": 50}, "added_cations_1e14_per_cm2": {"Cs": 3.63, "Sc": 3.63}, "method": "Learned potentials made this structure. NEP89 quenched the two films, and PET-MAD relaxed them, and then, with every mass set to 25 u, melted the middle of the stack at 5000 K, held it at 3200 K for 4.5 ps, cooled it to 1400 K in 9 ps and then to 100 K, and relaxed it. r²SCAN at 500 eV (PAW, Γ point, dipole correction) then relaxed it for up to 12 steps, towards 0.12 eV/Å. Atoms tagged 0 stayed where the potentials put them, and those tagged 2 moved as one body. The undoped stacks' and crystalline oxides' values were calculated beforehand in the DFT code, with the same PAW files. A threshold shift is the vacuum step of a blank, which is the same stack with a layer of HfO₂, less this stack's.", "check_against_measurements": "This method missed its check: for six elements, differences between mean shifts were 0.32 V off, where 0.25 was allowed and predicting no change gives 0.44. That supports a large change's direction, and not its size. The other quantities are unchecked. No measured shift was compared for Cs. Measured with Sc alone, in other stacks: −0.05 V for a whole film of its oxide, with fixed charge taken out (Adachi et al., ECS Transactions 11(4), 157, 2007).", "limits": "There is no silicon channel, gate metal or fixed charge, and the layer was put at the interface by hand. The potentials have no explicit long-range electrostatics. PET-MAD's energies favour large dipoles more than r²SCAN's do, so it probably exaggerates differences between layers. The slab's free faces can set its gap. The melt's height is fixed by an assumed volume for each oxide, which the added thickness mostly repeats.", "note": "This is one small glass. Its step scatters from glass to glass by 0.6 to 1.2 V, depending on the layer, so only the mean of many is a prediction. A state's shares are as the DFT code divides it among the atoms, and another division would give other shares.", "zero_of_the_shifts": "The blank only adds HfO₂ to HfO₂, which should shift nothing, yet its vacuum step lies 0.26 ± 0.05 V from that of the stack with no layer, for an unknown cause. So the zero of these shifts is unsure by about that much, and those from the blank were mostly more negative than the measured ones.", "threshold_shift_of_all_cells_V": {"mean": -1.004, "standard_error": 0.094, "cells": 127, "mean_from_the_stack_with_no_layer": -0.738}, "r2SCAN": {"vacuum_step_hafnia_less_silica_eV": 0.383, "slab_gap_eV": 3.293, "highest_filled_state_shares": {"O": 0.95, "Si": 0.0, "Hf": 0.05, "Sc": 0.0, "Cs": 0.0}, "lowest_empty_state_shares": {"O": 0.66, "Si": 0.18, "Hf": 0.02, "Sc": 0.06, "Cs": 0.09}, "threshold_shift_V": -1.975, "largest_force_left_eV_per_angstrom": 0.086, "dopants": {"Cs": {"effective_coordination_number": 5.53, "oxygen_bond_angstrom": 3.083, "share_of_its_oxygens_on_Si": 0.48, "share_of_its_oxygens_on_Hf": 0.62}, "Sc": {"effective_coordination_number": 5.09, "oxygen_bond_angstrom": 2.071, "share_of_its_oxygens_on_Si": 0.37, "share_of_its_oxygens_on_Hf": 0.74}}, "Si_O_Si_bridges": 44, "oxygens_on_one_Si": 8, "O_O_bonds": 0}, "structure_from_the_learned_potentials": {"cell_angstrom": [10.5, 10.5, 30.0], "elements": "O O O Si O Si O Si O O O Si Si O Si O Si O O Si O O O Si Si O O O Si Si O Si O Si O Si O Si O Si O O Si O Si O O O O Si O O O O O O O O O O Si O Si O Si O O O O O Si O O O O O Hf O Hf Hf Hf Hf O O O O Hf O O Hf O O Hf O O Hf O O Hf O O O Hf O O O O Hf O Hf Hf O O O Hf O Hf O Hf O Hf O O Hf O O O O O O O O O O Hf Hf O Hf O Hf O O Hf O Sc O O O Cs Sc O O Sc Cs Cs Cs O O O Sc", "tags": "0001011001011100000101101101110001101010100110110100101011000011010100011111211122112121222222122211211121212212221112121112222121121121221221121111111111111111", "positions_angstrom": [[5.747, 2.725, 7.834], [1.735, 3.892, 5.865], [0.318, 4.396, 8.012], [6.305, 3.032, 9.285], [6.294, 5.914, 7.694], [4.92, 3.712, 11.82], [1.307, 3.812, 10.495], [0.259, 4.372, 6.384], [9.318, 0.576, 5.604], [0.193, 4.911, 12.902], [5.131, 6.697, 5.598], [9.691, 8.637, 11.343], [0.622, 4.902, 9.538], [0.826, 9.37, 18.07], [8.843, 1.992, 6.264], [10.344, 5.91, 5.981], [7.461, 5.685, 8.796], [9.013, 8.357, 6.244], [1.593, 8.544, 7.968], [6.653, 8.945, 11.188], [6.5, 4.325, 5.643], [5.611, 8.904, 9.977], [9.908, 9.916, 12.317], [5.953, 2.95, 6.245], [1.58, 7.902, 9.441], [6.41, 7.694, 12.247], [3.918, 0.04, 8.83], [9.769, 5.384, 10.4], [9.662, 5.717, 11.995], [4.211, 8.949, 9.17], [9.634, 3.344, 5.774], [9.035, 6.769, 6.446], [1.346, 0.962, 8.636], [0.578, 9.414, 16.443], [8.348, 1.59, 12.272], [6.416, 5.857, 6.065], [0.333, 8.565, 10.226], [2.049, 9.017, 6.485], [6.83, 1.701, 10.065], [10.226, 0.905, 8.667], [6.969, 6.351, 10.185], [4.352, 7.884, 7.937], [3.193, 3.701, 6.593], [1.5, 6.294, 9.429], [6.745, 6.151, 11.768], [0.735, 9.336, 5.628], [2.997, 8.387, 10.12], [8.078, 5.5, 12.433], [9.304, 1.963, 7.833], [6.869, 1.408, 11.655], [8.743, 6.346, 8.018], [9.842, 10.011, 7.94], [1.73, 10.427, 15.898], [4.4, 3.028, 5.68], [8.2, 8.845, 10.705], [3.531, 5.275, 7.074], [5.104, 3.64, 10.208], [5.9, 2.488, 12.407], [7.236, 1.981, 5.929], [2.794, 10.474, 6.593], [9.833, 9.723, 6.34], [7.792, 6.409, 5.49], [9.796, 0.97, 11.841], [0.415, 1.711, 12.735], [3.943, 6.858, 6.701], [9.857, 1.032, 10.238], [7.516, 4.09, 9.113], [9.82, 7.324, 12.263], [2.828, 7.73, 5.887], [3.059, 2.506, 7.716], [2.815, 0.906, 7.945], [6.4, 10.37, 11.965], [2.295, 8.546, 20.921], [9.734, 10.162, 15.936], [3.756, 1.489, 16.822], [1.754, 2.822, 14.899], [0.44, 5.597, 24.079], [9.333, 2.154, 15.69], [8.518, 1.023, 17.175], [0.503, 9.097, 20.153], [2.191, 8.261, 22.975], [7.438, 5.598, 24.079], [1.368, 2.068, 18.093], [1.74, 0.329, 20.084], [7.44, 6.85, 22.496], [3.717, 9.089, 18.76], [9.189, 8.261, 22.978], [5.554, 9.105, 20.729], [7.437, 4.126, 22.692], [5.686, 3.01, 22.982], [0.438, 9.376, 22.692], [9.187, 4.45, 24.507], [7.44, 0.345, 24.085], [7.437, 1.599, 22.504], [6.62, 1.087, 16.609], [0.439, 0.344, 24.086], [5.693, 9.698, 24.507], [2.189, 4.448, 24.509], [2.543, 3.28, 16.716], [2.106, 3.156, 20.796], [7.442, 9.379, 22.688], [7.086, 7.874, 19.213], [7.64, 3.104, 19.898], [9.681, 0.221, 20.319], [5.684, 1.642, 24.458], [9.114, 8.343, 20.802], [2.187, 6.89, 24.447], [0.35, 1.937, 20.002], [5.689, 6.893, 24.449], [3.938, 5.597, 24.078], [3.717, 10.07, 20.642], [3.935, 4.124, 22.689], [9.187, 9.696, 24.51], [9.19, 1.64, 24.458], [0.507, 6.573, 17.502], [4.124, 1.032, 19.393], [5.061, 7.654, 19.092], [2.186, 1.638, 24.46], [8.663, 6.704, 19.52], [5.686, 4.452, 24.504], [5.372, 1.832, 18.036], [5.646, 3.231, 20.807], [0.295, 7.078, 19.396], [2.187, 3.007, 22.984], [0.438, 6.849, 22.494], [3.939, 6.85, 22.494], [2.191, 9.695, 24.505], [9.363, 2.998, 20.923], [9.191, 6.891, 24.451], [9.1, 6.276, 17.565], [9.154, 2.287, 18.596], [0.438, 1.597, 22.502], [3.881, 3.502, 18.489], [1.58, 5.022, 17.123], [9.187, 3.009, 22.983], [3.878, 4.032, 20.402], [3.936, 1.598, 22.502], [5.692, 8.261, 22.975], [7.847, 5.058, 19.939], [3.941, 0.345, 24.085], [3.943, 9.377, 22.691], [6.861, 1.116, 19.411], [7.724, 9.841, 20.011], [0.439, 4.124, 22.692], [2.514, 0.395, 18.024], [3.481, 3.554, 12.448], [6.507, 3.536, 18.073], [8.403, 9.766, 18.196], [4.182, 0.65, 14.221], [1.475, 3.457, 12.441], [5.324, 6.91, 17.291], [4.196, 4.273, 16.033], [0.374, 1.39, 14.932], [3.026, 6.394, 14.381], [7.376, 3.932, 14.993], [7.531, 8.11, 15.774], [0.722, 7.864, 15.967], [4.394, 5.828, 19.603], [5.542, 5.181, 12.257], [5.085, 4.958, 17.633]]}, "structure_after_r2SCAN": {"cell_angstrom": [10.5, 10.5, 30.0], "elements": "O O O Si O Si O Si O O O Si Si O Si O Si O O Si O O O Si Si O O O Si Si O Si O Si O Si O Si O Si O O Si O Si O O O O Si O O O O O O O O O O Si O Si O Si O O O O O Si O O O O O Hf O Hf Hf Hf Hf O O O O Hf O O Hf O O Hf O O Hf O O Hf O O O Hf O O O O Hf O Hf Hf O O O Hf O Hf O Hf O Hf O O Hf O O O O O O O O O O Hf Hf O Hf O Hf O O Hf O Sc O O O Cs Sc O O Sc Cs Cs Cs O O O Sc", "tags": "0001011001011100000101101101110001101010100110110100101011000011010100011111211122112121222222122211211121212212221112121112222121121121221221121111111111111111", "positions_angstrom": [[5.747, 2.725, 7.834], [1.735, 3.892, 5.865], [0.318, 4.396, 8.012], [6.293, 3.048, 9.293], [6.294, 5.914, 7.694], [4.931, 3.782, 11.805], [1.302, 3.842, 10.488], [0.259, 4.372, 6.384], [9.318, 0.576, 5.604], [0.183, 5.008, 12.871], [5.131, 6.697, 5.598], [9.681, 8.698, 11.313], [0.622, 4.917, 9.54], [0.724, 9.49, 17.719], [8.843, 1.992, 6.264], [10.344, 5.91, 5.981], [7.461, 5.685, 8.796], [9.013, 8.357, 6.244], [1.593, 8.544, 7.968], [6.676, 9.013, 11.168], [6.5, 4.325, 5.643], [5.614, 8.946, 9.971], [9.894, 9.967, 12.291], [5.953, 2.95, 6.245], [1.581, 7.916, 9.447], [6.44, 7.758, 12.22], [3.918, 0.04, 8.83], [9.758, 5.432, 10.356], [9.648, 5.774, 11.952], [4.218, 8.953, 9.172], [9.634, 3.344, 5.774], [9.035, 6.769, 6.446], [1.346, 0.962, 8.636], [0.48, 9.572, 16.101], [8.366, 1.662, 12.239], [6.416, 5.857, 6.065], [0.353, 8.614, 10.221], [2.049, 9.017, 6.485], [6.812, 1.715, 10.06], [10.226, 0.905, 8.667], [6.956, 6.396, 10.147], [4.352, 7.884, 7.937], [3.193, 3.701, 6.593], [1.497, 6.316, 9.411], [6.74, 6.211, 11.734], [0.735, 9.336, 5.628], [3.003, 8.391, 10.118], [8.067, 5.532, 12.362], [9.304, 1.963, 7.833], [6.88, 1.474, 11.662], [8.743, 6.346, 8.018], [9.842, 10.011, 7.94], [1.666, 10.55, 15.574], [4.4, 3.028, 5.68], [8.206, 8.916, 10.64], [3.531, 5.275, 7.074], [5.102, 3.692, 10.185], [5.92, 2.571, 12.384], [7.236, 1.981, 5.929], [2.794, 10.474, 6.593], [9.833, 9.723, 6.34], [7.792, 6.409, 5.49], [9.796, 1.02, 11.813], [0.436, 1.768, 12.644], [3.943, 6.858, 6.701], [9.837, 1.04, 10.211], [7.516, 4.09, 9.113], [9.776, 7.381, 12.215], [2.828, 7.73, 5.887], [3.059, 2.506, 7.716], [2.815, 0.906, 7.945], [6.429, 10.424, 11.966], [2.161, 8.751, 20.531], [9.654, 10.39, 15.663], [3.629, 1.727, 16.474], [1.664, 3.053, 14.607], [0.283, 5.764, 23.693], [9.181, 2.346, 15.391], [8.352, 1.215, 16.872], [0.355, 9.291, 19.805], [2.034, 8.428, 22.589], [7.282, 5.765, 23.693], [1.197, 2.245, 17.652], [1.592, 0.532, 19.692], [7.284, 7.017, 22.11], [3.564, 9.349, 18.376], [9.032, 8.428, 22.592], [5.391, 9.33, 20.35], [7.281, 4.293, 22.306], [5.529, 3.177, 22.596], [0.282, 9.543, 22.306], [9.031, 4.617, 24.121], [7.284, 0.512, 23.699], [7.28, 1.766, 22.118], [6.465, 1.259, 16.275], [0.282, 0.511, 23.7], [5.537, 9.865, 24.121], [2.032, 4.614, 24.123], [2.448, 3.526, 16.426], [1.949, 3.351, 20.401], [7.285, 9.546, 22.302], [6.905, 8.077, 18.838], [7.485, 3.328, 19.566], [9.535, 0.426, 19.936], [5.527, 1.809, 24.072], [8.949, 8.547, 20.426], [2.03, 7.057, 24.061], [0.192, 2.141, 19.618], [5.532, 7.06, 24.063], [3.781, 5.764, 23.692], [3.55, 10.323, 20.306], [3.779, 4.291, 22.303], [9.03, 9.863, 24.124], [9.034, 1.807, 24.072], [0.356, 6.798, 17.156], [3.982, 1.262, 19.04], [4.873, 7.898, 18.737], [2.03, 1.804, 24.074], [8.494, 6.93, 19.136], [5.53, 4.619, 24.118], [5.242, 2.053, 17.697], [5.478, 3.443, 20.422], [0.12, 7.269, 19.046], [2.03, 3.174, 22.598], [0.282, 7.016, 22.108], [3.782, 7.017, 22.108], [2.035, 9.862, 24.119], [9.221, 3.207, 20.545], [9.035, 7.058, 24.065], [8.942, 6.495, 17.172], [9.001, 2.531, 18.231], [0.282, 1.764, 22.116], [3.743, 3.734, 18.149], [1.424, 5.241, 16.812], [9.03, 3.176, 22.597], [3.711, 4.275, 20.062], [3.779, 1.765, 22.116], [5.535, 8.428, 22.589], [7.691, 5.28, 19.543], [3.784, 0.512, 23.699], [3.787, 9.544, 22.305], [6.751, 1.321, 19.03], [7.562, 10.035, 19.666], [0.282, 4.291, 22.306], [2.409, 0.58, 17.659], [3.488, 3.617, 12.395], [6.362, 3.757, 17.734], [8.273, 9.939, 17.854], [4.08, 0.725, 13.988], [1.49, 3.535, 12.497], [5.125, 7.168, 16.927], [4.049, 4.559, 15.717], [0.299, 1.588, 14.811], [3.007, 6.699, 14.163], [7.635, 4.525, 15.131], [7.342, 8.455, 15.463], [0.559, 8.04, 15.576], [4.238, 6.063, 19.242], [5.521, 5.269, 12.213], [4.947, 5.207, 17.313]]}, "run_times": ["melt and quench of 2 cells with the learned potential PET-MAD, 64 runs (160 atoms): 2,066 to 4,854 s each on 4 vCPUs (AMD EPYC, Intel Xeon).", "r²SCAN relaxation, 127 runs (160 atoms): 124 to 1,353 s each on 16 vCPUs (AMD EPYC, Intel Xeon).", "HSE06 single point, 4 runs (160 atoms): 469 to 1,361 s each on 16 vCPUs (AMD EPYC, Intel Xeon)."]}